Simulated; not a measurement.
{"material": "amorphous Nb₆₅Ti₃₅ oxide", "family": "optical oxide films and glasses", "design": {"base": "Ti", "second": "Nb", "second_percent": 65, "third": null, "third_percent": 0, "fourth": null, "fourth_percent": 0}, "nominal_atomic_percent": {"Nb": 19.55, "O": 69.92, "Ti": 10.53}, "method": "One cell of this glass, which learned potentials quenched from the melt and DFT then relaxed. One cell's values scatter about the glass's. Springs kept the hot anions from pairing. So fast a quench leaves more disorder than a real glass has, and the composition may really crystallise or unmix. VASP then calculated the cells in r²SCAN+rVV10 at one k-point, without spin. A cell counts as relaxed if no force is over 0.15 eV/Å. A learned potential proposes how the ions follow a strain or a field, and directions in which it slides are pinned. That can leave one cell's modulus a fifth too high. The moduli are Voigt's averages, an upper bound. Neighbours are counted within 1.32 times the cation's usual distance to its three nearest anions, and their means are over the cations. The mean bond length averages each kind of bond's median. The formation energy is from the elements' crystals and molecules, whose runs had their own cutoff and k-meshes, with no correction. The electrons' responses are plain r²SCAN's. The spectrum is of independent electrons on a finer mesh, with the empty bands raised by HSE06's shift. Tauc's line is fitted where α is 30,000 to 200,000 per cm, and no gap is given where it ends well below the cells' lowest transitions. The index is at 633 nm, from ε∞ in a finite field, with that spectrum's dispersion.", "check_against_measurements": {"summary": "Against measurements on dense films and bulk glasses of oxides and oxynitrides, this method's mean error, and its root-mean-square error in a change, were: density 1% low and 5% (45 cases); Young's modulus 18% low and 21% (29 cases); index 1% high and 3% (34 cases); dielectric constant κ 3% low and 37% (76 cases); Tauc gap 13% low and 23% (31 cases, and 1 with no value). Over amorphous materials of all sorts, they were 1% high and 2% for 50 bond lengths, and 1% high and 13% for 53 coordination numbers. No formation energy or thermal conductivity was compared.", "properties": {"density": {"bar": "met", "least_change_taken_as_resolved": "12%"}, "Young's modulus": {"bar": "missed, with an error in a change of 21% (23% among films), against a bar of 11% and 64% for predicting no change", "least_change_taken_as_resolved": "26%"}, "refractive index": {"bar": "missed, with an error in a change of 4.1% among films, against a bar of 3.5% and 19% for predicting no change", "least_change_taken_as_resolved": "7%"}, "dielectric constant κ": {"bar": "missed, with an error in a change of 37% (45% among films), against a bar of 15% and 90% for predicting no change", "least_change_taken_as_resolved": "57%"}, "Tauc gap": {"bar": "missed, with an error in a change of 23%, against a bar of 9% and 39% for predicting no change", "least_change_taken_as_resolved": "26%"}, "mean bond length": {"bar": "missed, with an error in a change of 2.7% among films, against a bar of 2% and 22% for predicting no change", "least_change_taken_as_resolved": "4%"}, "mean coordination number": {"bar": "missed, with an error in a change of 13% (15% among films), against a bar of 10% and 69% for predicting no change", "least_change_taken_as_resolved": "17%"}}}, "atoms_in_the_cell": {"Nb": 20, "O": 72, "Ti": 11}, "density_g_per_cm3": 4.23, "youngs_modulus_gpa": 90.424, "mean_coordination": 5.645, "mean_bond_length_angstrom": 1.947, "formation_energy_ev_per_atom": -2.989, "bulk_modulus_gpa": 69.25, "shear_modulus_gpa": 35.257, "failures": [], "structure_from_the_learned_potential": {"cubic_cell_side_angstrom": 11.162, "positions_angstrom": {"Nb": [[9.517, 0.961, 0.444], [5.828, 10.493, 9.575], [2.206, 7.909, 5.216], [8.551, 9.158, 0.964], [2.741, 6.96, 2.125], [5.393, 8.531, 0.955], [8.501, 0.002, 5.531], [3.93, 3.553, 2.52], [10.268, 6.543, 0.76], [7.606, 5.918, 10.384], [8.573, 5.164, 5.111], [6.635, 6.053, 2.309], [5.616, 1.173, 4.688], [8.963, 10.893, 8.684], [0.544, 3.102, 1.346], [1.213, 0.917, 8.437], [3.212, 10.673, 2.991], [3.126, 1.343, 11.012], [10.048, 8.429, 5.869], [2.319, 3.97, 9.069]], "O": [[4.968, 10.093, 7.918], [2.975, 4.065, 7.229], [8.426, 2.082, 1.522], [2.58, 0.286, 1.463], [2.037, 2.913, 2.458], [4.767, 9.88, 2.064], [4.256, 0.014, 10.583], [8.86, 3.475, 8.423], [9.109, 9.603, 4.602], [4.646, 6.932, 8.211], [4.279, 10.714, 4.875], [6.543, 10.856, 5.794], [10.865, 11.06, 8.262], [7.341, 6.253, 3.991], [6.734, 9.888, 0.166], [0.111, 7.294, 10.502], [0.593, 2.747, 8.597], [8.608, 1.301, 9.83], [1.184, 4.218, 4.946], [3.098, 2.18, 9.144], [8.391, 0.929, 7.275], [1.918, 0.241, 4.162], [10.285, 2.827, 10.879], [8.986, 10.778, 1.815], [2.39, 11.027, 7.34], [6.292, 8.063, 6.249], [3.245, 5.362, 9.847], [2.791, 6.422, 4.134], [0.007, 1.204, 1.276], [1.476, 0.481, 10.19], [7.45, 0.948, 3.947], [7.491, 9.779, 8.87], [8.67, 7.619, 10.827], [10.582, 7.77, 7.624], [4.507, 1.452, 3.205], [8.295, 5.742, 1.37], [7.108, 4.007, 10.361], [0.675, 5.145, 8.865], [10.631, 2.861, 3.243], [2.204, 7.884, 8.935], [4.171, 2.544, 0.834], [10.958, 4.836, 1.374], [4.147, 1.763, 6.094], [7.524, 5.305, 6.522], [4.907, 5.353, 6.139], [4.989, 7.166, 2.438], [7.15, 8.23, 1.925], [7.134, 6.423, 8.713], [5.915, 3.408, 7.976], [1.789, 6.547, 6.413], [9.564, 5.36, 10.28], [6.103, 6.557, 0.22], [3.162, 5.144, 1.824], [0.587, 8.942, 5.331], [9.708, 6.747, 5.138], [9.09, 9.779, 6.94], [3.741, 3.865, 4.416], [6.188, 2.828, 5.318], [2.602, 8.817, 3.268], [8.145, 3.777, 3.789], [1.141, 1.795, 6.194], [9.842, 8.059, 1.848], [6.229, 1.112, 9.332], [1.746, 3.242, 11.01], [4.97, 8.657, 10.162], [3.435, 7.727, 0.538], [3.605, 8.606, 6.063], [5.681, 4.422, 2.37], [9.502, 10.319, 10.603], [9.914, 3.924, 5.788], [0.995, 6.961, 1.758], [9.732, 1.291, 4.898]], "Ti": [[5.237, 9.536, 6.27], [8.795, 2.228, 3.293], [2.606, 0.764, 5.793], [4.941, 3.534, 6.515], [11.126, 2.828, 5.061], [2.635, 4.98, 5.502], [10.285, 3.849, 9.383], [0.607, 7.04, 8.794], [6.024, 6.493, 7.128], [3.71, 7.26, 9.679], [7.264, 2.758, 9.098]]}}, "structure_relaxed_by_dft": {"cubic_cell_side_angstrom": 11.156, "positions_angstrom": {"Nb": [[9.545, 0.964, 0.43], [5.821, 10.483, 9.553], [2.197, 7.905, 5.227], [8.538, 9.148, 0.953], [2.754, 6.953, 2.137], [5.392, 8.518, 0.943], [8.497, 0.005, 5.54], [3.946, 3.537, 2.538], [10.273, 6.547, 0.744], [7.597, 5.914, 10.364], [8.54, 5.12, 5.124], [6.635, 6.051, 2.307], [5.627, 1.18, 4.669], [8.968, 10.885, 8.685], [0.541, 3.115, 1.373], [1.24, 0.93, 8.453], [3.2, 10.644, 3.0], [3.116, 1.356, 11.023], [10.011, 8.406, 5.864], [2.286, 3.977, 9.095]], "O": [[4.974, 10.122, 7.886], [2.962, 4.04, 7.246], [8.437, 2.077, 1.501], [2.582, 0.279, 1.477], [2.053, 2.903, 2.447], [4.743, 9.861, 2.042], [4.28, 0.055, 10.578], [8.859, 3.474, 8.399], [9.058, 9.563, 4.608], [4.632, 6.959, 8.202], [4.311, 10.701, 4.828], [6.542, 10.86, 5.773], [10.864, 11.087, 8.268], [7.335, 6.228, 3.994], [6.737, 9.875, 0.168], [0.117, 7.279, 10.469], [0.585, 2.758, 8.586], [8.643, 1.318, 9.819], [1.182, 4.206, 4.973], [3.072, 2.159, 9.137], [8.374, 0.937, 7.263], [1.919, 0.209, 4.192], [10.312, 2.829, 10.886], [8.982, 10.771, 1.8], [2.396, 11.008, 7.347], [6.294, 8.053, 6.239], [3.196, 5.416, 9.827], [2.765, 6.406, 4.155], [0.021, 1.213, 1.308], [1.454, 0.487, 10.218], [7.458, 0.972, 3.943], [7.491, 9.765, 8.867], [8.669, 7.634, 10.803], [10.579, 7.764, 7.625], [4.502, 1.464, 3.197], [8.282, 5.744, 1.348], [7.09, 4.008, 10.342], [0.656, 5.145, 8.832], [10.654, 2.873, 3.253], [2.195, 7.965, 8.906], [4.181, 2.547, 0.837], [10.922, 4.839, 1.394], [4.193, 1.73, 6.109], [7.458, 5.245, 6.512], [4.843, 5.356, 6.138], [4.977, 7.147, 2.441], [7.138, 8.201, 1.921], [7.126, 6.421, 8.689], [5.913, 3.411, 7.958], [1.804, 6.541, 6.45], [9.554, 5.358, 10.274], [6.09, 6.56, 0.199], [3.17, 5.141, 1.855], [0.561, 8.902, 5.311], [9.679, 6.702, 5.179], [9.123, 9.796, 6.944], [3.732, 3.841, 4.432], [6.183, 2.859, 5.273], [2.602, 8.784, 3.289], [8.152, 3.761, 3.761], [1.175, 1.798, 6.221], [9.834, 8.046, 1.851], [6.263, 1.108, 9.315], [1.761, 3.271, 11.001], [4.958, 8.685, 10.142], [3.448, 7.709, 0.524], [3.577, 8.65, 6.076], [5.68, 4.409, 2.373], [9.513, 10.322, 10.592], [9.889, 3.891, 5.809], [1.011, 6.95, 1.724], [9.75, 1.267, 4.888]], "Ti": [[5.237, 9.526, 6.245], [8.814, 2.215, 3.272], [2.621, 0.757, 5.811], [4.939, 3.525, 6.49], [11.132, 2.827, 5.078], [2.639, 4.978, 5.55], [10.271, 3.85, 9.374], [0.633, 7.044, 8.757], [5.995, 6.485, 7.125], [3.673, 7.3, 9.666], [7.257, 2.757, 9.076]]}}, "run_times": ["melt and quench on the learned potential PET-MAD-S 1.6 (with VASP's single points, to correct its pressure), 5 runs (100 to 103 atoms): 4,369 to 9,290 s each on 4 vCPUs (AMD EPYC, Intel Xeon).", "r²SCAN+rVV10 relaxation in VASP, 6 runs (100 to 103 atoms): 605 to 2,819 s each on 16 vCPUs (AMD EPYC, Intel Xeon).", "r²SCAN response to a field in VASP, 4 runs (100 to 103 atoms): 2,321 to 4,018 s each on 16 vCPUs (AMD EPYC, Intel Xeon).", "r²SCAN response to a field in VASP (again, by damped steps, as the Born charges had missed their sum rule), 2 runs (103 atoms): 5,253 to 7,002 s each on 16 vCPUs (AMD EPYC).", "r²SCAN+rVV10 force constants in VASP, 4 runs (100 to 103 atoms): 694 to 1,014 s each on 16 vCPUs (AMD EPYC, Intel Xeon).", "r²SCAN+rVV10 elastic constants in VASP, 6 runs (100 to 103 atoms): 1,095 to 3,212 s each on 16 vCPUs (AMD EPYC, Intel Xeon).", "HSE06 levels in VASP, 4 runs (100 to 103 atoms): 288 to 528 s each on 16 vCPUs (AMD EPYC, Intel Xeon).", "r²SCAN optical spectrum in VASP, 4 runs (100 to 103 atoms): 753 to 1,361 s each on 16 vCPUs (AMD EPYC, Intel Xeon).", "melt and quench on the learned potential PET-MAD-S 1.6 (103 atoms): 4,792 s on 4 vCPUs (Intel Xeon).", "r²SCAN response to a field in VASP (again, by damped steps, as the Born charges had missed their sum rule), with no result: 7,841 s on 16 vCPUs (AMD EPYC)."]}